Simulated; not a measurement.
{"formula": "Ba", "space_group": "Im-3m", "property": "the elastic constants, and the bulk, shear and Young's moduli", "method": {"name": "small strains, starting from the crystal as relaxed in vdW-DF-cx", "program": "VASP 6.6.1", "run_in": "vdW-DF-cx", "as_run": ["VASP strained the relaxed crystal, in vdW-DF-cx."], "in_general": "The cell is strained slightly along each independent direction, its atoms are relaxed, and the elastic constants are read from the stresses, in the ground state's own method and magnetic order. The moduli are Hill's means for a dense polycrystal at 0 K. They say how a perfect crystal gives at first, and nothing of when it yields or breaks. Our DFT code, VASP or ABINIT gives the forces and stresses, and our own scripts fit the constants to them. Outside our DFT code they also relax the atoms, and they correct VASP's stress for its cutoff."}, "notes": ["VASP strained the relaxed crystal, in vdW-DF-cx."], "caution": "Some of these results are doubtful; see the notes after them.", "structure": {"cell": {"a": 4.871}, "sites": [["Ba", "2a", 0, 0, 0]], "relaxed_in": "vdW-DF-cx", "starting_structure": "a measured one from the Crystallography Open Database"}, "values": {"bulk_modulus_in_GPa": 9, "shear_modulus_in_GPa": 6, "Young's_modulus_in_GPa": 15}, "notes_on_the_results": {"notes": ["Elastic constants in GPa (atoms relaxed under strains of about 2%): C₁₁ = 12.7, C₁₂ = 7.5, C₄₄ = 11.3.", "A polycrystal, by Hill's mean: bulk modulus 9.3 GPa, shear modulus 6.3 GPa, Young's modulus 15.4 GPa, Poisson's ratio 0.22. The crystal is so anisotropic that the mean is only a rough guide, since Reuss's and Voigt's bounds put the shear modulus between 4.8 and 7.8 GPa."]}, "run_times": {"this_calculation": ["The learned potential PET-OMat, finite-difference Hessian to precondition DFT's relaxation, 2 runs (1 atom): 1 s each on 4 vCPUs (AMD EPYC).", "VASP, vdW-DF-cx relaxation in a fixed cell for the elastic constants, 2 runs (1 atom, 19×19×19 k-mesh, 1 step): 43 to 57 s each on 16 vCPUs (AMD EPYC).", "Together these used 27 vCPU-minutes."]}}